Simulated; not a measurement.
{"formula": "YFeRuP2", "space_group": "I-4m2", "property": "Mössbauer parameters", "of": {"nucleus": "57Fe"}, "method": {"name": "r²SCAN", "program": "dft", "known_error": "In our tests its isomer shifts missed 37 measured ones by 0.07 mm/s on average, and its splittings were typically a quarter off, but far more in FeSi, FeP and FeSe and where d orbitals are nearly degenerate."}, "notes": ["The parameters are for atoms at rest. Velocities are for the γ ray of 14.41 keV. The splitting has the sign of eQVzz, for the excited level's tabulated quadrupole moment Q of +160 mb (Stone, IAEA, INDC(NDS)-0833, 2021).", "The isomer shift is against α-iron, at room temperature, from the density at the nucleus by a straight line that is fitted to the measured shifts of 37 sites.", "The remaining notes are on the crystal's structure and ground state.", "r²SCAN puts the magnetic metals Cr, Fe and Co too low in energy beside many of their compounds, so one that has been made can seem unstable, most of all where that element is among its competing phases."], "structure": {"cell": {"a": 3.92, "c": 9.57}, "sites": [["Y", "2a", 0, 0, 0], ["Fe", "2c", 0, 0.5, 0.25], ["Ru", "2d", 0, 0.5, 0.75], ["P", "4e", 0, 0, 0.3707]], "relaxed_in": "r²SCAN", "starting_structure": "a calculated one from the Alexandria database"}, "values": {"sites": {"Fe": {"isomer_shift_mm_per_s": 0.38, "quadrupole_splitting_mm_per_s": -0.31, "Vzz_1e21_V_per_m2": -1.87, "asymmetry": 0, "Vzz_axis": "along c"}}}, "ground_state": {"method": "r²SCAN", "program": "dft", "energy_above_hull_meV_per_atom": 67, "magnetic_order": "none"}, "notes_on_the_results": {"notes": ["By Löwdin's projections, Fe's d orbitals hold 7.13 electrons, and dxy + dx²−y² − (dxz + dyz)/2 − dz² is −0.18, with z along the axis of Vzz. These counts move charge from anions to cations, so they compare only between sites with like neighbours, and to about 0.03 electron. A positive imbalance makes Vzz more positive, but uneven p orbitals, which aren't counted, often outweigh it."]}, "run_times": {"this_property": ["r²SCAN single point with electric field gradients, 2 runs (5 atoms): 21 s (3,087 k-points) and 33 s (5,400 k-points) on 4 vCPUs (AMD EPYC).", "r²SCAN single point (5 atoms, 1,200 k-points): 13 s on 4 vCPUs (AMD EPYC).", "Together these used 4.5 vCPU-minutes."]}}